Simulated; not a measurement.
{"formula": "Ag5AuTe6", "space_group": "C2/m", "property": "plasma frequency and Fermi velocity", "method": {"name": "r²SCAN+rVV10", "program": "The DFT code and BoltzTraP2 26.3.1", "known_error": "In our tests on 28 metals, its plasma frequencies missed the measured ones by 13% in the median and were mostly too high, most of all in the magnets Fe and FeSn, at 1.7 and 2.6 times the measured."}, "notes": ["BoltzTraP2 interpolated the bands from 12530 irreducible k-points. The sums over the Fermi surface are at 300 K, without spin–orbit coupling. The plasma frequency is Drude's, unscreened. All electrons are taken to have one mean free path λ, which isn't calculated. Correlations that make electrons heavier are left out."], "caution": "The crystal's structure or ground state is in some doubt; see the notes after the results.", "structure": {"cell": {"a": 7.061, "b": 12.275, "c": 7.151, "beta": 109.8}, "sites": [["Ag", "2a", 0, 0, 0], ["Ag", "4g", 0, 0.3359, 0], ["Ag", "4h", 0, 0.1688, 0.5], ["Au", "2d", 0, 0.5, 0.5], ["Te", "4i", 0.2589, 0, 0.73], ["Te", "8j", 0.2461, 0.3359, 0.7552]], "relaxed_in": "r²SCAN+rVV10", "starting_structure": "a calculated one from the Alexandria database"}, "values": {"plasma_frequency_eV": 5.15, "rms_fermi_velocity_1e5_m_per_s": 7.31, "resistivity_times_mean_free_path_1e-16_ohm_m2": 14.3, "lowest_plasma_frequency_eV": 4.11, "highest_plasma_frequency_eV": 5.8, "resistivity_times_mean_free_path_along_best_axis_1e-16_ohm_m2": 11.8, "resistivity_times_mean_free_path_along_worst_axis_1e-16_ohm_m2": 20.5}, "ground_state": {"method": "r²SCAN+rVV10", "program": "dft", "energy_above_hull_meV_per_atom": 53, "magnetic_order": "none"}, "notes_on_the_results": {"notes": ["The plasma frequency is 5.80 eV along [101], 5.39 along b and 4.11 along [10−1], with a root mean square of 5.15. On their own k-mesh, these sums have 0.46 states per eV and atom at the Fermi level.", "The resistivity times λ is 11.8 × 10⁻¹⁶ Ω m² along [101], 13.1 along b and 20.5 along [10−1], with a harmonic mean of 14.3.", "The remaining notes are on the crystal's structure and ground state.", "Another structure of this formula, one from Alexandria in space group P-1, lies 6 meV per atom below the crystal."]}, "run_times": {"this_property": ["r²SCAN+rVV10 single point with band energies, 31 runs (12 atoms, 180 k-points): from 17 s (bands at 320 k-points) to 95 s (bands at 835 k-points) on 16 vCPUs, summing to 30 min.", "BoltzTraP2, band interpolation and Boltzmann transport, 4 runs (12 atoms): from 6 s (6 bands, 88 irreducible k-points) to 22 s (7 bands, 1,567 irreducible k-points) on 4 vCPUs (AMD EPYC), summing to 47 s.", "BoltzTraP2, band interpolation and Boltzmann transport, 2 runs (12 atoms, 7 bands): 57 s (4,578 irreducible k-points) and 8.8 min (12,530 irreducible k-points) on 32 vCPUs.", "Together these used 13 vCPU-hours."]}}